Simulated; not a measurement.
{"formula": "HfTa2Fe3", "space_group": "P4/mmm", "property": "magnetic moments under pressure", "method": {"name": "r²SCAN, from cells of slightly less and more volume with the shape and atoms relaxed, at 0 K", "program": "dft", "known_error": "In our tests of r²SCAN on three strongly magnetic metals, the net moment's fall with pressure was within 12% of the measured one in two of them, but three times too small in YFe₂, and in 29 crystals whose d ln m/d ln V was 1 or more, another meta-GGA found no magnetic order in half, and typically differed by a factor of two in the rest."}, "notes": ["The values leave out spin–orbit coupling.", "The remaining notes are on the crystal's structure and ground state.", "r²SCAN puts the magnetic metals Cr, Fe and Co too low in energy beside many of their compounds, so one that has been made can seem unstable, most of all where that element is among its competing phases.", "r²SCAN can give a metal moments that are too large, or that the real one lacks, and can choose the wrong order."], "caution": "The crystal's structure or ground state is in some doubt; see the notes after the results.", "values": {"log_moment_slope_with_log_volume": 2.02, "hydrostatic_bulk_modulus_GPa": 188}, "structure": {"cell": {"a": 3.079, "c": 9.362}, "sites": [["Hf", "1a", 0, 0, 0], ["Ta", "2g", 0, 0, 0.3365], ["Fe", "1d", 0.5, 0.5, 0.5], ["Fe", "2h", 0.5, 0.5, 0.1852]], "relaxed_in": "r²SCAN", "starting_structure": "a calculated one from the Alexandria database"}, "ground_state": {"method": "r²SCAN", "program": "dft", "energy_above_hull_meV_per_atom": 85, "magnetic_order": "ferrimagnetic", "kind_of_order_is_decided_in_this_method": false}, "notes_on_the_results": {"notes": ["With 2% less and more volume (steps of 0.02 in ln V), and the shape and atoms relaxed, in the same magnetic order, the pressure changes by +3.93 and −3.60 GPa, which is a bulk modulus of 188 GPa. Each 1% of volume changes a by 0.32% and c by 0.35%.", "The integral of the spin density's size, which is 0.96 μB per atom, changes by −3.95% when squeezed and by +4.11% when stretched, so d ln m/d ln V is 2.02. The net moment changes by −0.034 and +0.026 μB per formula unit.", "The remaining notes are on the crystal's structure and ground state.", "The magnetic order is undecided, since the lowest states are too close to rank with confidence."]}, "run_times": {"this_property": ["r²SCAN relaxation in a fixed cell, 7 runs (6 atoms, 972 k-points, spin-polarised): from 10 s (3 steps) to 29 s (4 steps) on 16 vCPUs, summing to 2.0 min."]}}